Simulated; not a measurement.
{"formula": "Mg2ZrO4", "space_group": "C2/m", "property": "electronic permittivity and Born charges", "method": {"name": "HSE06 perturbation theory, with the ions held, on the structure from r²SCAN", "program": "dft", "known_error": "In our tests of HSE06 on 19 crystals without moments, the electronic permittivity was typically 2% from the measured one, and at worst 35% too low."}, "notes": ["The indices and the reflectance, at normal incidence, hold well below the gap and above the vibrations, and the polarisability is by Clausius and Mossotti's relation. A single permittivity is a mean over directions, and the single index and the reflectance follow from the mean electronic permittivity. The principal indices are listed lowest first, and the birefringence is their spread.", "Tensors have x along a and y in the plane of a and b, and a Born tensor is that of the atom at its site's listed position, with a row for each direction of the field. An element's sites are numbered in the structure's order.", "The structure's stability wasn't tested in HSE06.", "The remaining notes are on the crystal's structure and ground state.", "The gap in r²SCAN is typically 20 to 30% too narrow, by our tests."], "structure": {"cell": {"a": 10.951, "b": 3.334, "c": 5.15, "beta": 106.15}, "sites": [["Mg", "4i", 0.3546, 0, 0.4812], ["Zr", "2a", 0, 0, 0], ["O", "4i", 0.1634, 0, 0.3231], ["O", "4i", 0.4485, 0, 0.2081]], "relaxed_in": "r²SCAN", "starting_structure": "a calculated one from the Alexandria database"}, "values": {"electronic_permittivity": 3.14, "refractive_index": 1.77, "principal_refractive_indices": [1.663, 1.805, 1.844], "birefringence": 0.181, "reflectance_below_the_gap": 0.078, "electronic_polarisability_Å3_per_formula_unit": 8.98, "electronic_permittivity_tensor": [[2.84, 0, 0.17], [0, 3.4, 0], [0.17, 0, 3.19]], "born_charges_e": [{"site": "Mg", "mean": 1.99, "tensor": [[2.09, 0, 0.08], [0, 1.77, 0], [0.12, 0, 2.12]]}, {"site": "Zr", "mean": 4.84, "tensor": [[3.46, 0, 0.81], [0, 6.16, 0], [0.74, 0, 4.88]]}, {"site": "O1", "mean": -2.13, "tensor": [[-2.16, 0, -0.95], [0, -1.77, 0], [-0.94, 0, -2.46]]}, {"site": "O2", "mean": -2.28, "tensor": [[-1.66, 0, 0.46], [0, -3.08, 0], [0.45, 0, -2.1]]}]}, "ground_state": {"method": "r²SCAN", "program": "dft", "energy_above_hull_meV_per_atom": 97, "magnetic_order": "none"}, "run_times": {"this_property": ["HSE06 single point (7 atoms, 36 k-points): 10 s on 16 vCPUs (AMD EPYC).", "HSE06 DFPT permittivity and Born charges with their ground state, 2 runs (7 atoms): 3.2 min (36 k-points) and 5.7 min (135 k-points) on 16 vCPUs (AMD EPYC).", "Together these used 2.4 vCPU-hours."]}}